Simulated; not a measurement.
{"formula": "Ta3AsP6O24", "space_group": "R3", "property": "band gap under pressure", "method": {"name": "r²SCAN, from cells of slightly less and more volume with the shape and atoms relaxed, at 0 K", "program": "dft", "known_error": "In our tests of r²SCAN on nine mostly stiff crystals without moments, the gap's dE/d ln V was on average 1.0 eV from the measured one and its dE/dP 7 meV per GPa, though a soft crystal's error per GPa can be many times that."}, "notes": ["The slopes leave out spin–orbit coupling, which can change them.", "The remaining notes are on the crystal's structure and ground state.", "In a wide-gap oxide of Ti, V, Nb, Ta, Mo or W, the gap in r²SCAN is typically 0 to 15% below the measured edge of absorption, by our tests."], "caution": "Some of these results are doubtful; see the notes after them.", "values": {"gap_slope_with_pressure_meV_per_GPa": null, "gap_slope_with_log_volume_eV": null, "least_direct_gap_slope_with_log_volume_eV": null, "hydrostatic_bulk_modulus_GPa": 54.7}, "structure": {"cell": {"a": 8.644, "c": 22.398}, "sites": [["Ta", "3a", 0, 0, 0], ["Ta", "3a", 0, 0, 0.215], ["Ta", "3a", 0, 0, 0.4963], ["As", "3a", 0, 0, 0.7104], ["P", "9b", 0.008, 0.2812, 0.1056], ["P", "9b", 0.0532, 0.668, 0.2733], ["O", "9b", 0.0184, 0.1892, 0.1631], ["O", "9b", 0.0213, 0.8257, 0.5492], ["O", "9b", 0.0661, 0.2069, 0.0525], ["O", "9b", 0.0772, 0.2365, 0.7647], ["O", "9b", 0.1468, 0.6751, 0.9289], ["O", "9b", 0.1563, 0.4787, 0.1129], ["O", "9b", 0.1839, 0.735, 0.3245], ["O", "9b", 0.1796, 0.7286, 0.6195]], "relaxed_in": "r²SCAN", "starting_structure": "a guess, made by putting other elements into another crystal's structure, and relaxing or resizing it with learned potentials"}, "ground_state": {"method": "r²SCAN", "program": "dft", "energy_above_hull_meV_per_atom": 0, "band_gap_eV": 3.06, "band_gap_with_spin_orbit_eV": 2.99, "magnetic_order": "none"}, "notes_on_the_results": {"notes": ["With 2% less and more volume (steps of 0.02 in ln V), and the shape and atoms relaxed, the pressure changes by +1.10 and −1.08 GPa, which is a bulk modulus of 54.7 GPa. Each 1% of volume changes a by 0.27% and c by 0.46%.", "The r²SCAN gap changes by −38 meV when squeezed and by +53 meV when stretched. Those make no single slope. The squeezed side alone gives a dE/d ln V of 1.88 eV and the stretched side 2.63, and neither counts as a result.", "The least direct gap changes by −38 meV when squeezed and by +53 meV when stretched. Those make no single slope. The squeezed side alone gives a dE/d ln V of 1.88 eV and the stretched side 2.63, and neither counts as a result."]}, "run_times": {"this_property": ["r²SCAN relaxation in a fixed cell, 7 runs (34 atoms, 98 k-points): from 42 s (5 steps) to 89 s (9 steps) on 16 vCPUs (AMD EPYC), summing to 7.2 min.", "r²SCAN single point with band energies, 3 runs (34 atoms, 25 k-points, bands at 30 k-points): 18 to 19 s each on 16 vCPUs (AMD EPYC), summing to 55 s.", "Together these used 2.2 vCPU-hours."]}}